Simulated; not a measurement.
{"material": "Al(001) on Si₂N₂O(110) (sinoite structure)", "family": "metal films on ceramics with which they would react", "design": {"metal": "Al(001)", "substrate": "Si2N2O(110)"}, "interface": "Al(001) on Si₂N₂O(110) (sinoite structure)", "metal_structure": "fcc", "model": "A clean film on a clean face, at 0 K. It is strained to a common cell with at least six of its atoms to a layer, and never to a smaller one or a multiple of that, even where the two lattices match, so it usually meets the face at many different sites. The work of adhesion is the work to part them, or twice the metal's surface energy if that is less. The contact angle follows from it by the Young–Dupré equation.", "method": "r²SCAN+rVV10 with PAW at 450 eV, in the DFT code. The learned potential PET-MAD searched for the face's reconstruction and the film's placing, and DFT relaxed the lowest that it found, with the ceramic's lower half held and the film's outer layers rigid. There is no dipole correction. Each material's crystal and surface energy, and an insulator's band edges, were calculated once beforehand, and aren't among this design's timed runs.", "check_against_measurements": {"summary": "This method failed its check. On 45 pairs that would react, changes in the work of adhesion were 1.3 J/m² from those of liquid drops, mostly read at second hand, where 0.45 was allowed and predicting none gives 0.94. Under half of the large changes had the right sign. The drops' works were divided by 0.78, for temperature. A real drop lies on the products of its reaction, while this film lies on the unreacted crystal. The angle was not scored, and the height and any barrier are unchecked.", "properties": {}}, "work_of_adhesion_J_per_m2": 1.58, "work_to_part_J_per_m2": 1.58, "work_to_part_before_sides_relax_J_per_m2": 2.79, "work_to_part_by_PET_MAD_J_per_m2": 1.32, "given_back_as_sides_relax_J_per_m2": {"film": 0.38, "ceramic": 0.82}, "contact_angle_degrees": 71, "metal_surface_energy_J_per_m2": 1.2, "ceramic_surface_energy_mean_of_both_faces_J_per_m2": 2.17, "first_layer_above_highest_ceramic_atom_angstrom": 2.16, "first_layer_to_nearest_ceramic_atom": {"Al–N": {"least_angstrom": 1.82, "mean_angstrom": 3.0, "film_atoms": 13, "film_atoms_near_the_least": 4, "near_means_within_angstrom": 0.35}, "Al–Si": {"least_angstrom": 2.52, "mean_angstrom": 3.11, "film_atoms": 13, "film_atoms_near_the_least": 6, "near_means_within_angstrom": 0.35}, "Al–O": {"least_angstrom": 3.06, "mean_angstrom": 3.53, "film_atoms": 13, "film_atoms_near_the_least": 5, "near_means_within_angstrom": 0.35}}, "in_the_top_angstrom_of_a_cell_of_the_bare_face": "1 N, 1 Si and 1 O", "area_angstrom2": 101.0, "film_principal_strains": [0.0249, -0.0473], "angle_as_laid_between_film_shortest_in_plane_bond_and_face_shortest_repeat_degrees": 35.6, "k_mesh": [3, 3, 1], "electron_barrier_with_HSE06_edges_eV": 4.02, "ceramic_HSE06_gap_on_its_mesh_eV": 6.68, "barrier_range_over_the_middle_atoms_eV": 0.34, "barrier_definition": "The bulk's HSE06 conduction edge, lined up on the electrostatic potential at the slab's middle atoms, less the slab's r²SCAN+rVV10 Fermi level. The range is the span of those atoms' line-ups. That span is between single sites of a thin, relaxed slab, and isn't the mean's error. In 173 test designs the innermost atoms alone moved the mean by at most about 0.25 eV.", "bulk_HSE06_and_r2SCAN_edges_seconds_on_16_CPUs": 11, "crystals": ["Si₂N₂O is indexed in Cmc21, with a = 8.867 Å, b = 5.481 Å, c = 4.845 Å, as DFT relaxed it. It started from the Crystallography Open Database's entry 2000185, which PET-MAD relaxed first."], "structure_relaxed_by_PET_MAD": {"cell_angstrom": [[9.69, 0.0, 0.0], [0.0, 10.424, 0.0], [0.0, 0.0, 27.371]], "elements": ["N", "N", "N", "N", "Si", "Si", "Si", "Si", "O", "O", "O", "O", "N", "N", "N", "N", "Si", "Si", "Si", "Si", "Si", "Si", "Si", "Si", "N", "N", "N", "N", "O", "O", "O", "O", "Si", "Si", "Si", "Si", "N", "N", "N", "N", "N", "N", "N", "N", "Si", "Si", "Si", "Si", "O", "O", "O", "O", "N", "N", "N", "N", "Si", "Si", "Si", "Si", "Si", "Si", "Si", "Si", "N", "N", "N", "N", "O", "O", "O", "O", "Si", "Si", "Si", "Si", "N", "N", "N", "N", "Al", "Al", "Al", "Al", "Al", "Al", "Al", "Al", "Al", "Al", "Al", "Al", "Al", "Al", "Al", "Al", "Al", "Al", "Al", "Al", "Al", "Al", "Al", "Al", "Al", "Al", "Al", "Al", "Al", "Al", "Al", "Al", "Al", "Al", "Al", "Al", "Al", "Al", "Al", "Al", "Al", "Al", "Al", "Al", "Al", "Al", "Al", "Al", "Al", "Al", "Al", "Al"], "positions_angstrom": [[0.734, 3.495, 5.5], [0.734, 8.707, 5.5], [5.579, 3.495, 5.5], [5.579, 8.707, 5.5], [2.236, 3.856, 5.913], [2.236, 9.068, 5.913], [7.081, 3.856, 5.913], [7.081, 9.068, 5.913], [2.818, 0.126, 6.029], [2.818, 5.338, 6.029], [7.663, 0.126, 6.029], [7.663, 5.338, 6.029], [3.185, 2.692, 6.653], [3.185, 7.904, 6.653], [8.03, 2.692, 6.653], [8.03, 7.904, 6.653], [4.88, 2.925, 6.9], [4.88, 8.137, 6.9], [0.035, 2.925, 6.9], [0.035, 8.137, 6.9], [2.43, 1.242, 7.186], [2.43, 6.454, 7.186], [7.275, 1.242, 7.186], [7.275, 6.454, 7.186], [0.75, 1.427, 7.472], [0.75, 6.64, 7.472], [5.595, 1.427, 7.472], [5.595, 6.64, 7.472], [0.222, 4.005, 8.137], [0.222, 9.217, 8.137], [5.067, 4.005, 8.137], [5.067, 9.217, 8.137], [4.843, 0.339, 8.589], [4.843, 5.551, 8.589], [9.688, 0.339, 8.589], [9.688, 5.551, 8.589], [3.167, 0.718, 8.65], [3.167, 5.931, 8.65], [8.012, 0.718, 8.65], [8.012, 5.931, 8.65], [0.752, 0.499, 10.13], [0.747, 5.771, 10.119], [5.592, 0.515, 10.146], [5.593, 5.732, 10.135], [2.419, 0.908, 10.184], [2.424, 6.143, 10.195], [7.266, 0.902, 10.207], [7.263, 6.105, 10.208], [2.656, 2.457, 10.591], [2.687, 7.652, 10.747], [7.486, 2.42, 10.744], [7.481, 7.627, 10.743], [3.176, 5.032, 11.277], [3.177, 10.274, 11.317], [8.012, 5.008, 11.327], [8.022, 10.228, 11.314], [4.855, 10.491, 11.646], [4.844, 5.258, 11.613], [0.009, 10.431, 11.604], [-0.0, 5.244, 11.574], [2.427, 3.562, 11.759], [2.438, 8.809, 11.872], [7.284, 3.54, 11.921], [7.278, 8.772, 11.89], [0.746, 3.786, 12.066], [0.76, 9.003, 12.207], [5.609, 3.837, 12.228], [5.61, 9.05, 12.256], [0.366, 1.166, 12.699], [0.319, 6.369, 12.707], [5.156, 1.228, 12.769], [5.052, 6.436, 12.723], [4.785, 2.741, 13.295], [4.789, 7.934, 13.312], [9.752, 2.689, 13.208], [9.71, 7.862, 13.293], [3.117, 3.03, 13.211], [3.158, 8.423, 13.37], [8.079, 2.978, 13.35], [8.059, 8.279, 13.329], [17.414, 2.354, 15.095], [11.819, 3.019, 14.786], [9.545, 4.502, 15.723], [14.991, 3.386, 15.734], [12.632, 5.351, 15.874], [10.342, 7.114, 15.689], [7.378, 8.282, 15.033], [16.713, 5.702, 15.815], [14.549, 7.54, 15.832], [12.166, 9.024, 15.007], [10.215, 0.587, 15.728], [15.867, 10.554, 15.743], [13.243, 1.033, 15.891], [8.004, 0.122, 17.775], [11.675, 0.836, 17.979], [9.491, 2.496, 17.628], [15.397, 1.65, 17.885], [13.143, 3.245, 17.72], [10.972, 4.87, 17.949], [8.725, 6.464, 17.816], [16.922, 3.978, 17.809], [14.688, 5.627, 17.806], [12.395, 7.347, 17.673], [10.151, 8.909, 17.728], [16.24, 8.102, 17.834], [13.947, 9.601, 17.716], [17.291, 2.055, 19.876], [11.328, 2.857, 19.876], [9.092, 4.461, 19.876], [15.055, 3.659, 19.876], [12.818, 5.263, 19.876], [10.582, 6.867, 19.876], [8.346, 8.47, 19.876], [16.545, 6.065, 19.876], [14.309, 7.668, 19.876], [12.073, 9.272, 19.876], [9.837, 0.452, 19.876], [15.8, 10.074, 19.876], [13.564, 1.254, 19.876], [7.974, 0.051, 21.871], [11.7, 0.853, 21.871], [9.464, 2.456, 21.871], [15.427, 1.654, 21.871], [13.191, 3.258, 21.871], [10.955, 4.862, 21.871], [8.719, 6.466, 21.871], [16.918, 4.06, 21.871], [14.682, 5.664, 21.871], [12.446, 7.268, 21.871], [10.21, 8.871, 21.871], [16.173, 8.069, 21.871], [13.936, 9.673, 21.871]]}, "structure_relaxed_by_DFT": {"cell_angstrom": [[9.69, 0.0, 0.0], [0.0, 10.424, 0.0], [0.0, 0.0, 27.371]], "elements": ["N", "N", "N", "N", "Si", "Si", "Si", "Si", "O", "O", "O", "O", "N", "N", "N", "N", "Si", "Si", "Si", "Si", "Si", "Si", "Si", "Si", "N", "N", "N", "N", "O", "O", "O", "O", "Si", "Si", "Si", "Si", "N", "N", "N", "N", "N", "N", "N", "N", "Si", "Si", "Si", "Si", "O", "O", "O", "O", "N", "N", "N", "N", "Si", "Si", "Si", "Si", "Si", "Si", "Si", "Si", "N", "N", "N", "N", "O", "O", "O", "O", "Si", "Si", "Si", "Si", "N", "N", "N", "N", "Al", "Al", "Al", "Al", "Al", "Al", "Al", "Al", "Al", "Al", "Al", "Al", "Al", "Al", "Al", "Al", "Al", "Al", "Al", "Al", "Al", "Al", "Al", "Al", "Al", "Al", "Al", "Al", "Al", "Al", "Al", "Al", "Al", "Al", "Al", "Al", "Al", "Al", "Al", "Al", "Al", "Al", "Al", "Al", "Al", "Al", "Al", "Al", "Al", "Al", "Al", "Al"], "positions_angstrom": [[0.734, 3.495, 5.5], [0.734, 8.707, 5.5], [5.579, 3.495, 5.5], [5.579, 8.707, 5.5], [2.236, 3.856, 5.913], [2.236, 9.068, 5.913], [7.081, 3.856, 5.913], [7.081, 9.068, 5.913], [2.818, 0.126, 6.029], [2.818, 5.338, 6.029], [7.663, 0.126, 6.029], [7.663, 5.338, 6.029], [3.185, 2.692, 6.653], [3.185, 7.904, 6.653], [8.03, 2.692, 6.653], [8.03, 7.904, 6.653], [4.88, 2.925, 6.9], [4.88, 8.137, 6.9], [0.035, 2.925, 6.9], [0.035, 8.137, 6.9], [2.43, 1.242, 7.186], [2.43, 6.454, 7.186], [7.275, 1.242, 7.186], [7.275, 6.454, 7.186], [0.75, 1.427, 7.472], [0.75, 6.64, 7.472], [5.595, 1.427, 7.472], [5.595, 6.64, 7.472], [0.222, 4.005, 8.137], [0.222, 9.217, 8.137], [5.067, 4.005, 8.137], [5.067, 9.217, 8.137], [4.843, 0.339, 8.589], [4.843, 5.551, 8.589], [9.688, 0.339, 8.589], [9.688, 5.551, 8.589], [3.167, 0.718, 8.65], [3.167, 5.931, 8.65], [8.012, 0.718, 8.65], [8.012, 5.931, 8.65], [0.748, 0.507, 10.128], [0.744, 5.775, 10.118], [5.586, 0.525, 10.146], [5.586, 5.732, 10.132], [2.415, 0.924, 10.181], [2.421, 6.157, 10.194], [7.26, 0.917, 10.204], [7.255, 6.118, 10.205], [2.655, 2.481, 10.558], [2.694, 7.675, 10.713], [7.49, 2.441, 10.72], [7.474, 7.651, 10.701], [3.164, 5.048, 11.284], [3.169, 10.295, 11.318], [8.0, 5.027, 11.33], [8.01, 10.239, 11.307], [4.852, 10.497, 11.649], [4.839, 5.262, 11.614], [-0.001, 10.431, 11.597], [-0.006, 5.244, 11.572], [2.408, 3.57, 11.737], [2.429, 8.821, 11.846], [7.268, 3.55, 11.904], [7.259, 8.778, 11.864], [0.723, 3.769, 12.04], [0.749, 8.995, 12.176], [5.59, 3.828, 12.212], [5.595, 9.048, 12.245], [0.34, 1.152, 12.705], [0.341, 6.361, 12.7], [5.158, 1.231, 12.769], [5.077, 6.44, 12.711], [4.763, 2.74, 13.297], [4.78, 7.929, 13.313], [9.739, 2.682, 13.205], [9.705, 7.858, 13.27], [3.086, 3.017, 13.188], [3.143, 8.413, 13.338], [8.058, 2.978, 13.336], [8.048, 8.26, 13.286], [17.342, 2.471, 15.086], [11.798, 2.991, 14.759], [9.613, 4.528, 15.712], [14.904, 3.495, 15.694], [12.605, 5.378, 15.788], [10.331, 7.178, 15.67], [7.54, 8.274, 15.035], [16.746, 5.673, 15.708], [14.631, 7.546, 15.799], [12.242, 9.008, 14.996], [10.3, 0.606, 15.705], [15.936, 10.517, 15.698], [13.309, 1.01, 15.834], [8.032, 0.133, 17.749], [11.752, 0.843, 17.958], [9.551, 2.5, 17.648], [15.441, 1.662, 17.812], [13.176, 3.263, 17.736], [11.02, 4.909, 17.935], [8.74, 6.451, 17.779], [16.97, 4.021, 17.774], [14.712, 5.64, 17.756], [12.437, 7.334, 17.651], [10.19, 8.92, 17.74], [16.27, 8.117, 17.81], [13.977, 9.61, 17.705], [17.326, 2.062, 19.85], [11.362, 2.864, 19.85], [9.126, 4.467, 19.85], [15.089, 3.666, 19.85], [12.853, 5.269, 19.85], [10.617, 6.873, 19.85], [8.381, 8.477, 19.85], [16.58, 6.071, 19.85], [14.344, 7.675, 19.85], [12.108, 9.279, 19.85], [9.872, 0.458, 19.85], [15.835, 10.08, 19.85], [13.599, 1.26, 19.85], [8.008, 0.057, 21.845], [11.735, 0.859, 21.845], [9.499, 2.463, 21.845], [15.462, 1.661, 21.845], [13.226, 3.265, 21.845], [10.99, 4.868, 21.845], [8.754, 6.472, 21.845], [16.953, 4.066, 21.845], [14.717, 5.67, 21.845], [12.481, 7.274, 21.845], [10.244, 8.878, 21.845], [16.207, 8.076, 21.845], [13.971, 9.68, 21.845]]}, "notes_on_the_results": {"warnings": ["By PET-MAD's energies of known phases, these two would react, by 0.37 eV an atom. This is their contact before any new phase has grown."]}, "run_times": ["search of a film's placings with PET-MAD, 2 runs (132 atoms): 131 to 193 s each on 16 vCPUs (AMD EPYC, Intel Xeon).", "r²SCAN+rVV10 relaxation of a slab, 10 runs (52 to 132 atoms): 25 to 736 s each on 16 vCPUs (AMD EPYC, Intel Xeon).", "r²SCAN+rVV10 levels of a slab (132 atoms): 55 s on 16 vCPUs (AMD EPYC)."]}